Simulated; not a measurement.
{"formula": "In7GaO12", "space_group": "C2/c", "property": "point defect", "of": {"defect": "interstitial In"}, "method": {"name": "r²SCAN supercell at one k-point, searched from several starting structures in PBEsol, corrected for its size, and set against HSE06's band edges", "program": "VASP 6.6.1, with our DFT code for the band edges and the permittivity, and pydefect 0.10.1 for the correction", "known_error": "This sort of defect wasn't checked systematically, but donors' levels deeper than 0.1 eV were 0.4 eV from measured ones on average, and anion vacancies' 0.6 eV; formation energies were 0.5 eV off for Schottky and Frenkel pairs, nearly all in halides, and a like calculation of neutral oxygen vacancies was 0.8 eV off."}, "notes": ["Charges from +3 to +1 were calculated, in a supercell of 80 atoms whose images lie 10.0 Å apart. There, at one mean-value k-point, away from Γ, VASP relaxed seven defect structures with PBEsol, and then, with r²SCAN, the best at each charge that the defect held. A relaxation stops, often at its first step in the second functional, once it is predicted to gain under 4 meV more in the first or 8 meV in the second, and that gain is counted. One that runs out of steps may have up to 50 meV left. The size correction (after Kumagai and Oba) uses a static permittivity of 10.8 to 11.0 by axis.", "The remaining notes are on the crystal's structure and ground state.", "The gap of an oxide of Zn, Cd, In or tetravalent Sn in r²SCAN is often half the real one."], "caution": "Some of these results are doubtful; see the notes after them.", "values": {"host_band_gap_eV": 2.66, "stable_charges": [3, 1], "further_charges_may_be_stable": true, "transition_levels": [{"charges": "+3/+1", "above_valence_band_eV": null, "below_conduction_band_eV": null}], "formation_energy_with_fermi_level_at_valence_band_top_eV": {"+3": -3.69, "+2": -1.08, "+1": null}, "formation_energy_with_fermi_level_in_mid_gap_eV": 0.3, "growth_for_these_energies": {"favours_the_defect": "most", "chemical_potentials_from_elements_at_0_K_eV": {"In": -0.03}, "in_equilibrium_with": ["the phases into which the crystal would decompose, in its place", "solid InGaO₃ from the Materials Project", "solid InO from Alexandria"]}, "opposite_growth": {"chemical_potentials_from_elements_at_0_K_eV": {"In": -2.98}, "in_equilibrium_with": ["the phases into which the crystal would decompose, in its place", "O₂ gas at 1000 K and 1 bar", "solid InGaO₃ from the Materials Project"], "adds_to_formation_energy_eV": 2.95}}, "structure": {"cell": {"a": 14.171, "b": 10.045, "c": 10.043, "beta": 134.84}, "sites": [["In", "4a", 0, 0, 0], ["In", "4e", 0, 0.2204, 0.25], ["In", "4e", 0, 0.7093, 0.25], ["In", "8f", 0.2148, 0.2512, 0.7178], ["In", "8f", 0.2446, 0.4973, 0.5299], ["Ga", "4b", 0, 0.5, 0], ["O", "8f", 0.0841, 0.3729, 0.4545], ["O", "8f", 0.098, 0.1341, 0.7419], ["O", "8f", 0.1269, 0.3665, 0.0392], ["O", "8f", 0.1336, 0.4155, 0.7617], ["O", "8f", 0.1346, 0.1396, 0.2293], ["O", "8f", 0.1398, 0.0983, 0.5065]], "relaxed_in": "r²SCAN", "starting_structure": "an ordered model of a disordered alloy, made by putting other elements into a structure from the Materials Project or the Crystallography Open Database and relaxing it with the learned potential PET-OMat"}, "ground_state": {"method": "r²SCAN", "program": "our DFT code", "energy_above_hull_meV_per_atom": 19, "magnetic_order": "none"}, "notes_on_the_results": {"notes": ["Aligned by the mean electrostatic potential, HSE06's valence-band top lies 0.73 eV below r²SCAN's, and its conduction-band bottom 0.22 eV above r²SCAN's, whose gap is 1.71 eV with the supercell's settings. Unless it is said below, a deep level stays put while those edges move, so its depth changes by that edge's shift.", "The level (+3/+1) isn't given: a further electron may well be held like the one before it, but this method can't show how deeply. It isn't known whether the defect can turn negative.", "At a charge of +3, it has 6 O at 2.15 to 2.29 Å, and one In atom has moved 0.7 Å away from it. At a charge of +2, with one unpaired electron, it has 6 O at 2.16 to 2.33 Å, and one In atom has moved 0.7 Å away from it.", "These energies put the crystal 19 meV per atom above its competing phases of other formulas, which is within the functional's error, so it is taken as level with them, which narrows the chemical potentials' range or fixes them. From its element at 0 K, whatever else that would form, it costs 0.03 eV less.", "These further numbers aren't settled. By r²SCAN's own states, at +3, +2 and +1, (+2/+1) lies 0.14 eV inside the conduction band. A carrier in a wide orbital is counted from its band edge there, and moves with it from r²SCAN to HSE06. The energy of so spread an electron depends on the cell. At its one k-point, the perfect crystal's lowest empty level lies 0.92 eV above the conduction-band bottom.", "Whether a charge more negative than +1 is stable isn't known, since that turns on an energy that this method can't give.", "These numbers aren't settled, and are only for information. With the Fermi level at the valence-band top, the formation energy came out at 1.48 eV or less at a charge of +1 and 4.11 eV or less at 0. A bound isn't a run's energy, but that of the next charge with a weakly bound carrier added.", "O₂ is taken as no richer than at 1000 K and 1 bar, and all else is at 0 K. With the Fermi level less than 1.23 eV above the valence-band top its energy is below zero, so it would form until it had pushed the Fermi level back.", "The size correction reaches 2.2 eV, so the energy at a charge of +3 is less sure. Each charge's spin was chosen in PBEsol, at a k-point that splits degenerate levels, so a higher one may be the true one. Only its likeliest places were calculated, so a lower one may have been missed. Only the nearest neighbours are listed, so longer bonds may be left out. HSE06 often makes so wide a gap too narrow, by a few tenths of an eV or, in the widest, by over 2 eV, so levels may lie further from one edge or both than is given, and one just inside the true gap may be missed. The edges' error also passes into the formation energies of charged states, and of those with a shallow or localised carrier."]}, "run_times": {"this_property": ["Our DFT code, r²SCAN single point (40 atoms, 24 k-points): 13 s on 4 vCPUs (AMD EPYC).", "Our DFT code, HSE06 single point with band energies (40 atoms, 3×3×3 k-mesh, bands at 3 k-points): 5.2 min on 32 vCPUs (AMD EPYC).", "Our DFT code, r²SCAN single point with band energies (40 atoms, 32 k-points, bands at 4 k-points): 14 s on 16 vCPUs (AMD EPYC).", "Our DFT code, r²SCAN DFPT Γ-point phonons, permittivity and Born charges with their ground state (40 atoms, 3×3×3 k-mesh, further k-points of its own for the field's response): 6.8 min on 16 vCPUs (AMD EPYC).", "pydefect, finite-size charge corrections, 12 runs: 2 to 3 s each on 4 vCPUs (AMD EPYC), summing to 26 s.", "Its runs, timed or not, include those on the perfect crystal, and any on an element, but not those behind its hull of competing phases."]}}